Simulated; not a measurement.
{"series": "on hydroxylated anatase TiO₂(001), with 4.7 terminal OH per nm²: TiI₄ loses one I after another, the first as it arrives from the gas", "what_changes": "the number of ligands already lost", "about": "These values are gathered from the members' own records, and the series may have further members that aren't given here. A pair of members is compared in the methods that have both. The methods disagree on it if two put it in opposite orders, each by more than any stated margin, and it's otherwise too close to tell if one is within that margin. Signs are counted likewise. A percentage is null where the mean size is within the margin. Agreement between methods doesn't show that they're right.", "quantities": [{"quantity": "the barrier from the lowest earlier minimum on the surface to the saddle, in eV"}, {"quantity": "the largest rise on the whole way from the reactants to the products, any desorption included, in eV"}, {"quantity": "the reaction energy, in eV", "methods_and_checks": ["Plane-wave PAW DFT on slabs in the DFT code, with no zero-point terms. A learned potential proposed the structures, r²SCAN+rVV10 converged them, and any other method is a single point on those. This sort of step missed our check against measurements. Against 4 measured apparent activation energies, of silanes with silica's OH and of water with Al–CH₃, with zero-point terms added, r²SCAN+rVV10 was off by 0.27 eV on average (31% of their mean size), and too low in 2. On the same structures the error was 0.26 eV (30%) in HSE06-D3(BJ), 0.28 eV (33%) in rev-vdW-DF2, 0.48 eV (56%) in RPBE. Of 5 differences over 0.3 eV between those cases, r²SCAN+rVV10 had the right sign in 3, and was off by 0.45 eV (55%) on average. One reference was measured in supercritical CO₂, and one is our slope through two measured rates. No barrier of a metal precursor, or on a nitride, was checked. As a rough test of energies, one molecule's ligand exchanges in r²SCAN+rVV10 released this share of a whole cycle's measured heat, which includes the film's condensation: 72% for Al₂O₃. RPBE has no dispersion term, so can put a state that dispersion binds, as it does a large adsorbed molecule, far too high. The methods' agreement is therefore also counted without it."], "members": [{"member": "0", "note": "Its own record lists a doubt. Its barrier is out of a deeper well, in which a ligand has passed to the surface.", "r²SCAN+rVV10": -0.57, "HSE06-D3(BJ)": -0.9, "rev-vdW-DF2": -0.39, "RPBE": 0.41}, {"member": "1", "r²SCAN+rVV10": 0.43, "HSE06-D3(BJ)": 0.49, "rev-vdW-DF2": 0.3, "RPBE": -0.28}], "agreement": {"margin": 0.03, "all methods but RPBE": {"on_each_member's_sign": {"agree": 2, "disagree": 0}, "on_each_pair's_order": {"agree": 1, "disagree": 0}}, "all methods": {"on_each_member's_sign": {"agree": 0, "disagree": 2}, "on_each_pair's_order": {"agree": 0, "disagree": 1}}, "HSE06-D3(BJ) against r²SCAN+rVV10": {"on_each_member's_sign": {"agree": 2, "disagree": 0}, "on_each_pair's_order": {"agree": 1, "disagree": 0}, "mean_difference": -0.135, "mean_absolute_difference_as_percent_of_the_mean_size": 39.0, "mean_absolute_difference_in_changes_between_members_as_percent_of_their_mean_size": 39.0}, "rev-vdW-DF2 against r²SCAN+rVV10": {"on_each_member's_sign": {"agree": 2, "disagree": 0}, "on_each_pair's_order": {"agree": 1, "disagree": 0}, "mean_difference": 0.025, "mean_absolute_difference_as_percent_of_the_mean_size": 31.0, "mean_absolute_difference_in_changes_between_members_as_percent_of_their_mean_size": 31.0}, "RPBE against r²SCAN+rVV10": {"on_each_member's_sign": {"agree": 0, "disagree": 2}, "on_each_pair's_order": {"agree": 0, "disagree": 1}, "mean_difference": 0.135, "mean_absolute_difference_as_percent_of_the_mean_size": 169.0, "mean_absolute_difference_in_changes_between_members_as_percent_of_their_mean_size": 169.0}}}]}